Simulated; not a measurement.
{"fragment": "CH2CCH", "formula": "C3H3", "face": "CsCl-type RuSi(110)", "about": "Part of a network of reactions for the thermal atomic layer deposition of RuSi on itself. The slab was cut from the crystal at rev-vdW-DF2's lattice (a = 2.931 Å), and is 6.3 Å thick, with its lowest 50% of atoms held and Ru and Si outermost. In rev-vdW-DF2 it had the lowest surface energy of 8 endings of 5 low-index faces that aren't polar, each in its smallest cell, at chemical potentials midway between those of the film's equilibria with its two neighbouring solids. In rev-vdW-DF2's tests of this slab with Cl, CO and an adatom, a finer k-mesh than the energies' moved an energy of adsorption by up to 0.03 eV (1.5%), a wider cell (where the site was the same) by 0.02 eV (1.1%), and more held layers by 0.04 eV (2.2%), where the percentages are of those energies' mean size. The film is taken to be this form of the crystal, though it may grow in another, or be amorphous.", "method": "Plane-wave PAW DFT. rev-vdW-DF2 made the structures and vibrations, from starts that learned potentials proposed, and r²SCAN+rVV10, optB88-vdW and RPBE are single points on those structures. optB88-vdW is close kin to rev-vdW-DF2, so their agreement shows little, and RPBE has no dispersion, so it binds large fragments too weakly. A star marks what is adsorbed. Each fragment is alone in its cell on a clean face, where a film that grows is crowded and rough. Energies are electronic, with no zero-point energy unless they say so. The slab is Ru32Si32, with its lowest 32 atoms held, in a cell of 0.97 nm² by 22.5 Å, with a dipole correction. Its k-mesh is 2×2 shifted for structures and 3×3 for energies, which are extrapolated from a Gaussian smearing of 0.2 eV. Each energy had a search for lower electronic states. rev-vdW-DF2's also tested for a magnet, and the other methods have spin only where it found one. Free molecules and solids were relaxed in rev-vdW-DF2 too, in cells and meshes of their own, and each method has one cutoff for them and the slab. Atoms count as bonded within 1.22 times the sum of their covalent radii plus 0.1 Å, and hollows of different stacking aren't told apart. Wavenumbers are with the slab held still, so by the reduced mass the stretch of a bond to one of its atoms is too low, by up to about half where that atom is much the lighter.", "search": "The learned potential PET-MAD relaxed 112 starts, which were made by docking it at random sites. It then tried 64 changes to the lowest. Another learned potential relaxed 144 more starts. DFT relaxed 5 of the proposed structures.", "known_errors": ["Against 9 binding energies of H, O and small molecules on Ru, Rh and Ir, derived from measurements, the mean absolute error was 0.33 eV (29% of the mean size) in rev-vdW-DF2, 0.49 (43%) in r²SCAN+rVV10, 0.33 (29%) in optB88-vdW and 0.29 (25%) in RPBE. In rev-vdW-DF2, all of them were too strong. RPBE's error is mostly that of NH₃ and two alkanes, which it binds too weakly or not at all. In rev-vdW-DF2, 7 differences between them of over 0.2 eV (0.61 on average) were 25% off, and 100% had the right sign. So rev-vdW-DF2 missed our pass mark (0.2 eV and 25%, with differences under 50% off and 85% right in sign). Trends between faces are barely tested. No measured case had a halogen, a precursor or a large ligand, or was on Mo or a compound.", "A random 75 early fragments were searched again, about three times as hard and from another seed. In rev-vdW-DF2 that found a state over 0.1 eV lower (3% of a mean formation energy) in 6 of them, by at most 0.8 eV. The larger ones among them had had about 50 to 65 starts on PET-MAD, where later ones have 112."], "formation_energy_eV": {"reaction": "3 CH4(g) → CH2CCH* + 4.5 H2(g)", "rev-vdW-DF2": 3.7, "r²SCAN+rVV10": 4.09, "optB88-vdW": 3.7, "RPBE": 4.88, "range": "1.18 eV, 29% of their mean size (0.39 eV without RPBE)", "signs": "agree"}, "in_rev-vdW-DF2": {"bonded": "C to 1 Ru and 1 Si (×2); C to 1 Ru", "bonds_to_the_slab_Å": {"C1–Si(s)": [1.92], "C1–Ru(s)": [2.2], "C3–Si(s)": [1.87], "C3–Ru(s)": [2.31], "C4–Ru(s)": [2.24]}, "own_bonds_Å": {"C1–H2": 1.1, "C1–C3": 1.43, "C3–C4": 1.46, "C4–H5": 1.1, "C4–H6": 1.1}, "bader_charge_e": -1.58, "bader_charges_e": {"C1": -0.78, "H2": 0.06, "C3": -0.77, "C4": -0.14, "H5": 0.03, "H6": 0.02}, "work_function_eV": {"clean": 5.14, "with_it": 4.83}, "d_band_centre_of_the_bonded_atoms_when_clean_eV": -1.33, "largest_move_of_a_slab_atom_Å": 0.31, "wavenumbers_cm-1": "201 268 335 377 446 504 616 680 746 922 944 1034 1133 1281 1414 2978 3033 3045", "poses_and_their_eV_above_it_on_the_structures_mesh": [["C to 1 Ru and 1 Si (×2); C to 1 Ru", 0.0], ["C to 1 Ru and 1 Si; C to 2 Ru; C to 1 Ru", 0.07], ["C to 1 Ru and 1 Si (×2); C to 1 Ru", 0.3], ["C to 1 Ru and 1 Si (×2); C to 1 Ru", 0.37]], "structure_Å": "C1 0.00 0.00 1.57; H2 0.61 0.09 2.48; C3 -0.83 -1.13 1.34; C4 -0.91 -2.45 1.97; H5 -1.88 -2.70 2.40; H6 -0.08 -2.72 2.64; Si(s) -0.15 1.38 0.25; Ru(s) 0.93 -1.03 -0.14; Si(s) -2.04 -0.81 -0.06; Ru(s) -0.82 -3.42 -0.04"}, "run_times": ["a search for a fragment's poses with the learned potential PET-MAD (70 atoms): 256 s on 16 vCPUs (AMD EPYC).", "relaxations with a learned potential, and not DFT (70 atoms): 17 s on one shared H100.", "rev-vdW-DF2 relaxation of a slab, 6 runs (64 to 70 atoms): 22 to 230 s each on 16 vCPUs (AMD EPYC, Intel Xeon).", "rev-vdW-DF2 single point on a slab, with a search for lower electronic states, 4 runs (64 to 70 atoms): 13 to 628 s each on 16 vCPUs (AMD EPYC, Intel Xeon).", "r²SCAN+rVV10 single point on a slab, with a search for lower electronic states, 2 runs (64 to 70 atoms): 57 to 269 s each on 16 vCPUs (AMD EPYC, Intel Xeon).", "optB88-vdW single point on a slab, with a search for lower electronic states, 2 runs (64 to 70 atoms): 25 to 29 s each on 16 vCPUs (AMD EPYC).", "RPBE single point on a slab, with a search for lower electronic states, 2 runs (64 to 70 atoms): 15 to 38 s each on 16 vCPUs (AMD EPYC, Intel Xeon).", "rev-vdW-DF2 force constants of an adsorbate by finite differences in the DFT code (70 atoms): 316 s on 16 vCPUs (AMD EPYC)."]}